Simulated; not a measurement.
{"series": "XPS shifts: split H₂ molecules in amorphous In–Ga oxide (In:Ga = 2:1)", "what_changes": "the site", "about": "These values are gathered from the members' own records, and the series may have further members that aren't given here. A pair of members is compared in the methods that have both. The methods disagree on it if two put it in opposite orders, each by more than any stated margin, and it's otherwise too close to tell if one is within that margin. Signs are counted likewise. A percentage is null where the mean size is within the margin. Agreement between methods doesn't show that they're right.", "quantities": [{"quantity": "the change from the perfect film in the mean initial-state shift of the O other than a hydroxyl's within 4 Å of the defect at charge 0, in eV", "methods_and_checks": ["Plane-wave PAW DFT in VASP 6.6.1, with the potentials In_d, Ga_d_GW, Zn, O and H, at 450 eV, in a periodic amorphous cell of about 72 metal atoms, made self-consistent at the one k-point (¼, ¼, ¼). Each run begins with a rough one in PBEsol, which in a charged cell gives a BRMIX warning, as it starts from neutral atoms. Every run is a single point at a structure that r²SCAN relaxed in our DFT code, in a cell that a learned potential had quenched. A defect's structure is a minimum from a search about one site. It needn't be the lowest there, nor its charge the stable one. The cell has one defect for about 100 O, and a uniform background cancels any charge. Its O are matched to the perfect film's by the least movement, which also names any vacant site, and a distance from the defect is from the nearest of that site and its H. r²SCAN and LAK are meta-GGAs, and HSE06 is a screened hybrid. A shift is a core electron's binding energy, as XPS sees it, less its element's mean in the perfect cell. An initial-state shift has no hole, and is that of the depth of r²SCAN's 1s level, for the metals too. A shift with the hole comes from the cost in total energy of taking an electron from one atom's O 1s, In 3d, Ga 2p or Zn 2p shell and out of the cell, while the valence electrons relax, without spin, and the atoms and the other core electrons are held. That cost less the 1s level's depth is set against its mean over eight O, or two atoms of that metal, drawn at random from the perfect cell, and the difference is added to the initial-state shift. A defect's cell is aligned with the perfect one on the levels of the half of the atoms that lie furthest from the defect. The atoms described are any hydroxyl's O, the nearest metal to any H on metal and, where electrons are trapped, the nearby metal or pair of metals whose spheres gain most s electrons in r²SCAN. Beside an H, those must also match the metals that hold the electrons in our DFT code. If that leaves no O or no metal, the most changed one is added, which is that within 4 Å whose 1s level the defect moves most, up or down. In, Ga and Zn count as bonded to O within 2.65, 2.35 and 2.5 Å, and to H within 2.45, 2.2 and 2.25, and H to O within 1.3. An initial-state shift can have the wrong sign beside a defect: in our first 450 or so defects, r²SCAN's hole added 0.4 to 1.0 eV at a hydroxyl, and took 0.3 to 1.0 eV from a metal with trapped electrons, 0.2 ± 0.1 from a hydride's metal and 0.1 ± 0.2 from an O beside a vacancy. Beside a charged defect that was alone, with no free carriers, the shifts would be roughly 0.2 eV higher for each positive charge and lower for each negative one, which can be 100% of them, and that isn't added. The few drawn atoms leave the zero of the shifts with a hole unsure by about 0.04 eV, or 8% of a shift of 0.5 eV. In five defects' cells, a cutoff of 600 eV or four k-points moved r²SCAN's shifts by at most 0.01 eV, or 2% of their mean size. Between gases, such shifts were within about 5% of those of PySCF with all electrons, though each metal had only two or three gases. No larger cell was tried, and no second code has repeated a film. Against hydroxyls' measured O 1s shifts in eight crystalline hydroxides and oxyhydroxides, r²SCAN's were 14% (0.16 eV) off on average, mostly too small, which passes our bar of 25%. LAK's and HSE06's were 12% off. In amorphous InGaZnO₄, ZnGa₂O₄ and ZnAl₂O₄, seven separations of O 1s from a metal's line, less the same in that metal's own oxide, were 92% (0.23 eV) off in r²SCAN, which misses that bar, though the sources themselves scatter by 0.1 to 0.3 eV. The shifts of metal–metal bonds in GaSe and InSe had the right sign and were 33% too small, but are too few for a test. No shift at a vacancy or a hydride was checked."], "members": [{"member": "cell 4, site 137", "r²SCAN": -0.05}, {"member": "cell 6, site 177", "r²SCAN": 0.05}]}, {"quantity": "the change from the perfect film in the number of the cell's O other than a hydroxyl's with an initial-state shift of over +0.8 eV at charge 0", "methods_and_checks": ["Plane-wave PAW DFT in VASP 6.6.1, with the potentials In_d, Ga_d_GW, Zn, O and H, at 450 eV, in a periodic amorphous cell of about 72 metal atoms, made self-consistent at the one k-point (¼, ¼, ¼). Each run begins with a rough one in PBEsol, which in a charged cell gives a BRMIX warning, as it starts from neutral atoms. Every run is a single point at a structure that r²SCAN relaxed in our DFT code, in a cell that a learned potential had quenched. A defect's structure is a minimum from a search about one site. It needn't be the lowest there, nor its charge the stable one. The cell has one defect for about 100 O, and a uniform background cancels any charge. Its O are matched to the perfect film's by the least movement, which also names any vacant site, and a distance from the defect is from the nearest of that site and its H. r²SCAN and LAK are meta-GGAs, and HSE06 is a screened hybrid. A shift is a core electron's binding energy, as XPS sees it, less its element's mean in the perfect cell. An initial-state shift has no hole, and is that of the depth of r²SCAN's 1s level, for the metals too. A shift with the hole comes from the cost in total energy of taking an electron from one atom's O 1s, In 3d, Ga 2p or Zn 2p shell and out of the cell, while the valence electrons relax, without spin, and the atoms and the other core electrons are held. That cost less the 1s level's depth is set against its mean over eight O, or two atoms of that metal, drawn at random from the perfect cell, and the difference is added to the initial-state shift. A defect's cell is aligned with the perfect one on the levels of the half of the atoms that lie furthest from the defect. The atoms described are any hydroxyl's O, the nearest metal to any H on metal and, where electrons are trapped, the nearby metal or pair of metals whose spheres gain most s electrons in r²SCAN. Beside an H, those must also match the metals that hold the electrons in our DFT code. If that leaves no O or no metal, the most changed one is added, which is that within 4 Å whose 1s level the defect moves most, up or down. In, Ga and Zn count as bonded to O within 2.65, 2.35 and 2.5 Å, and to H within 2.45, 2.2 and 2.25, and H to O within 1.3. An initial-state shift can have the wrong sign beside a defect: in our first 450 or so defects, r²SCAN's hole added 0.4 to 1.0 eV at a hydroxyl, and took 0.3 to 1.0 eV from a metal with trapped electrons, 0.2 ± 0.1 from a hydride's metal and 0.1 ± 0.2 from an O beside a vacancy. Beside a charged defect that was alone, with no free carriers, the shifts would be roughly 0.2 eV higher for each positive charge and lower for each negative one, which can be 100% of them, and that isn't added. The few drawn atoms leave the zero of the shifts with a hole unsure by about 0.04 eV, or 8% of a shift of 0.5 eV. In five defects' cells, a cutoff of 600 eV or four k-points moved r²SCAN's shifts by at most 0.01 eV, or 2% of their mean size. Between gases, such shifts were within about 5% of those of PySCF with all electrons, though each metal had only two or three gases. No larger cell was tried, and no second code has repeated a film. Against hydroxyls' measured O 1s shifts in eight crystalline hydroxides and oxyhydroxides, r²SCAN's were 14% (0.16 eV) off on average, mostly too small, which passes our bar of 25%. LAK's and HSE06's were 12% off. In amorphous InGaZnO₄, ZnGa₂O₄ and ZnAl₂O₄, seven separations of O 1s from a metal's line, less the same in that metal's own oxide, were 92% (0.23 eV) off in r²SCAN, which misses that bar, though the sources themselves scatter by 0.1 to 0.3 eV. The shifts of metal–metal bonds in GaSe and InSe had the right sign and were 33% too small, but are too few for a test. No shift at a vacancy or a hydride was checked."], "members": [{"member": "cell 4, site 137", "r²SCAN": 0.0}, {"member": "cell 6, site 177", "r²SCAN": 0.0}]}, {"quantity": "the In 3d shift of the nearest metal to an H on metal at charge 0, with the hole, in eV", "methods_and_checks": ["Plane-wave PAW DFT in VASP 6.6.1, with the potentials In_d, Ga_d_GW, Zn, O and H, at 450 eV, in a periodic amorphous cell of about 72 metal atoms, made self-consistent at the one k-point (¼, ¼, ¼). Each run begins with a rough one in PBEsol, which in a charged cell gives a BRMIX warning, as it starts from neutral atoms. Every run is a single point at a structure that r²SCAN relaxed in our DFT code, in a cell that a learned potential had quenched. A defect's structure is a minimum from a search about one site. It needn't be the lowest there, nor its charge the stable one. The cell has one defect for about 100 O, and a uniform background cancels any charge. Its O are matched to the perfect film's by the least movement, which also names any vacant site, and a distance from the defect is from the nearest of that site and its H. r²SCAN and LAK are meta-GGAs, and HSE06 is a screened hybrid. A shift is a core electron's binding energy, as XPS sees it, less its element's mean in the perfect cell. An initial-state shift has no hole, and is that of the depth of r²SCAN's 1s level, for the metals too. A shift with the hole comes from the cost in total energy of taking an electron from one atom's O 1s, In 3d, Ga 2p or Zn 2p shell and out of the cell, while the valence electrons relax, without spin, and the atoms and the other core electrons are held. That cost less the 1s level's depth is set against its mean over eight O, or two atoms of that metal, drawn at random from the perfect cell, and the difference is added to the initial-state shift. A defect's cell is aligned with the perfect one on the levels of the half of the atoms that lie furthest from the defect. The atoms described are any hydroxyl's O, the nearest metal to any H on metal and, where electrons are trapped, the nearby metal or pair of metals whose spheres gain most s electrons in r²SCAN. Beside an H, those must also match the metals that hold the electrons in our DFT code. If that leaves no O or no metal, the most changed one is added, which is that within 4 Å whose 1s level the defect moves most, up or down. In, Ga and Zn count as bonded to O within 2.65, 2.35 and 2.5 Å, and to H within 2.45, 2.2 and 2.25, and H to O within 1.3. An initial-state shift can have the wrong sign beside a defect: in our first 450 or so defects, r²SCAN's hole added 0.4 to 1.0 eV at a hydroxyl, and took 0.3 to 1.0 eV from a metal with trapped electrons, 0.2 ± 0.1 from a hydride's metal and 0.1 ± 0.2 from an O beside a vacancy. Beside a charged defect that was alone, with no free carriers, the shifts would be roughly 0.2 eV higher for each positive charge and lower for each negative one, which can be 100% of them, and that isn't added. The few drawn atoms leave the zero of the shifts with a hole unsure by about 0.04 eV, or 8% of a shift of 0.5 eV. In five defects' cells, a cutoff of 600 eV or four k-points moved r²SCAN's shifts by at most 0.01 eV, or 2% of their mean size. Between gases, such shifts were within about 5% of those of PySCF with all electrons, though each metal had only two or three gases. No larger cell was tried, and no second code has repeated a film. Against hydroxyls' measured O 1s shifts in eight crystalline hydroxides and oxyhydroxides, r²SCAN's were 14% (0.16 eV) off on average, mostly too small, which passes our bar of 25%. LAK's and HSE06's were 12% off. In amorphous InGaZnO₄, ZnGa₂O₄ and ZnAl₂O₄, seven separations of O 1s from a metal's line, less the same in that metal's own oxide, were 92% (0.23 eV) off in r²SCAN, which misses that bar, though the sources themselves scatter by 0.1 to 0.3 eV. The shifts of metal–metal bonds in GaSe and InSe had the right sign and were 33% too small, but are too few for a test. No shift at a vacancy or a hydride was checked."], "members": [{"member": "cell 4, site 137, In 18 (4 O and 1 H)", "r²SCAN": -0.1, "LAK": -0.09, "HSE06": -0.1}, {"member": "cell 6, site 177, In 39 (4 O and 1 H)", "r²SCAN": -0.1, "LAK": -0.14, "HSE06": -0.1}], "agreement": {"margin": 0.05, "all methods": {"on_each_member's_sign": {"agree": 2, "disagree": 0}, "on_each_pair's_order": {"agree": 0, "disagree": 0, "too_close_to_tell": 1}}, "LAK against r²SCAN": {"on_each_member's_sign": {"agree": 2, "disagree": 0}, "on_each_pair's_order": {"agree": 0, "disagree": 0, "too_close_to_tell": 1}, "mean_difference": -0.015, "mean_absolute_difference_as_percent_of_the_mean_size": 25.0, "mean_absolute_difference_in_changes_between_members_as_percent_of_their_mean_size": null}, "HSE06 against r²SCAN": {"on_each_member's_sign": {"agree": 2, "disagree": 0}, "on_each_pair's_order": {"agree": 0, "disagree": 0, "too_close_to_tell": 1}, "mean_difference": 0.0, "mean_absolute_difference_as_percent_of_the_mean_size": 0.0, "mean_absolute_difference_in_changes_between_members_as_percent_of_their_mean_size": null}}}, {"quantity": "the O 1s shift of a hydroxyl's O at charge 0, with the hole, in eV", "methods_and_checks": ["Plane-wave PAW DFT in VASP 6.6.1, with the potentials In_d, Ga_d_GW, Zn, O and H, at 450 eV, in a periodic amorphous cell of about 72 metal atoms, made self-consistent at the one k-point (¼, ¼, ¼). Each run begins with a rough one in PBEsol, which in a charged cell gives a BRMIX warning, as it starts from neutral atoms. Every run is a single point at a structure that r²SCAN relaxed in our DFT code, in a cell that a learned potential had quenched. A defect's structure is a minimum from a search about one site. It needn't be the lowest there, nor its charge the stable one. The cell has one defect for about 100 O, and a uniform background cancels any charge. Its O are matched to the perfect film's by the least movement, which also names any vacant site, and a distance from the defect is from the nearest of that site and its H. r²SCAN and LAK are meta-GGAs, and HSE06 is a screened hybrid. A shift is a core electron's binding energy, as XPS sees it, less its element's mean in the perfect cell. An initial-state shift has no hole, and is that of the depth of r²SCAN's 1s level, for the metals too. A shift with the hole comes from the cost in total energy of taking an electron from one atom's O 1s, In 3d, Ga 2p or Zn 2p shell and out of the cell, while the valence electrons relax, without spin, and the atoms and the other core electrons are held. That cost less the 1s level's depth is set against its mean over eight O, or two atoms of that metal, drawn at random from the perfect cell, and the difference is added to the initial-state shift. A defect's cell is aligned with the perfect one on the levels of the half of the atoms that lie furthest from the defect. The atoms described are any hydroxyl's O, the nearest metal to any H on metal and, where electrons are trapped, the nearby metal or pair of metals whose spheres gain most s electrons in r²SCAN. Beside an H, those must also match the metals that hold the electrons in our DFT code. If that leaves no O or no metal, the most changed one is added, which is that within 4 Å whose 1s level the defect moves most, up or down. In, Ga and Zn count as bonded to O within 2.65, 2.35 and 2.5 Å, and to H within 2.45, 2.2 and 2.25, and H to O within 1.3. An initial-state shift can have the wrong sign beside a defect: in our first 450 or so defects, r²SCAN's hole added 0.4 to 1.0 eV at a hydroxyl, and took 0.3 to 1.0 eV from a metal with trapped electrons, 0.2 ± 0.1 from a hydride's metal and 0.1 ± 0.2 from an O beside a vacancy. Beside a charged defect that was alone, with no free carriers, the shifts would be roughly 0.2 eV higher for each positive charge and lower for each negative one, which can be 100% of them, and that isn't added. The few drawn atoms leave the zero of the shifts with a hole unsure by about 0.04 eV, or 8% of a shift of 0.5 eV. In five defects' cells, a cutoff of 600 eV or four k-points moved r²SCAN's shifts by at most 0.01 eV, or 2% of their mean size. Between gases, such shifts were within about 5% of those of PySCF with all electrons, though each metal had only two or three gases. No larger cell was tried, and no second code has repeated a film. Against hydroxyls' measured O 1s shifts in eight crystalline hydroxides and oxyhydroxides, r²SCAN's were 14% (0.16 eV) off on average, mostly too small, which passes our bar of 25%. LAK's and HSE06's were 12% off. In amorphous InGaZnO₄, ZnGa₂O₄ and ZnAl₂O₄, seven separations of O 1s from a metal's line, less the same in that metal's own oxide, were 92% (0.23 eV) off in r²SCAN, which misses that bar, though the sources themselves scatter by 0.1 to 0.3 eV. The shifts of metal–metal bonds in GaSe and InSe had the right sign and were 33% too small, but are too few for a test. No shift at a vacancy or a hydride was checked."], "members": [{"member": "cell 4, site 137, O 172 (In2Ga)", "r²SCAN": 1.83, "LAK": 1.92, "HSE06": 1.86}, {"member": "cell 6, site 177, O 136 (In2Ga)", "r²SCAN": 1.77, "LAK": 1.85, "HSE06": 1.81}], "agreement": {"margin": 0.05, "all methods": {"on_each_member's_sign": {"agree": 2, "disagree": 0}, "on_each_pair's_order": {"agree": 0, "disagree": 0, "too_close_to_tell": 1}}, "LAK against r²SCAN": {"on_each_member's_sign": {"agree": 2, "disagree": 0}, "on_each_pair's_order": {"agree": 1, "disagree": 0}, "mean_difference": 0.085, "mean_absolute_difference_as_percent_of_the_mean_size": 4.7, "mean_absolute_difference_in_changes_between_members_as_percent_of_their_mean_size": 16.7}, "HSE06 against r²SCAN": {"on_each_member's_sign": {"agree": 2, "disagree": 0}, "on_each_pair's_order": {"agree": 0, "disagree": 0, "too_close_to_tell": 1}, "mean_difference": 0.035, "mean_absolute_difference_as_percent_of_the_mean_size": 1.9, "mean_absolute_difference_in_changes_between_members_as_percent_of_their_mean_size": 16.7}}}]}